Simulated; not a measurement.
{"formula": "ScRu2Al10", "space_group": "Cmcm", "property": "Mössbauer parameters", "of": {"nucleus": "99Ru"}, "method": {"name": "r²SCAN", "program": "dft", "known_error": "In our tests its isomer shifts missed 11 measured ones by 0.06 mm/s on average, of a range of 1.9."}, "notes": ["The parameters are for atoms at rest. Velocities are for the γ ray of 89.4 keV. The coupling is eQVzz, for the excited level's tabulated quadrupole moment Q of +231 mb (Stone, IAEA, INDC(NDS)-0833, 2021).", "The isomer shift is against Ru metal, from the density at the nucleus by a straight line that is fitted to the measured shifts of 11 sites. Four of those are complex ions, which we calculated in salts of our own choice. We haven't compared this nucleus's calculated couplings with measured ones."], "structure": {"cell": {"a": 8.99, "b": 10.126, "c": 8.996}, "sites": [["Sc", "4c", 0, 0.1327, 0.25], ["Ru", "8d", 0.25, 0.25, 0], ["Al", "8e", 0.2259, 0, 0], ["Al", "8f", 0, 0.1516, 0.599], ["Al", "8f", 0, 0.3748, 0.0474], ["Al", "8g", 0.1514, 0.6306, 0.25], ["Al", "8g", 0.2204, 0.3633, 0.25]], "relaxed_in": "r²SCAN", "starting_structure": "a calculated one from the Alexandria database"}, "values": {"sites": {"Ru": {"isomer_shift_mm_per_s": -0.32, "quadrupole_coupling_mm_per_s": -0.13, "Vzz_1e21_V_per_m2": -1.65, "asymmetry": 0.49, "Vzz_axis": "at 40° to its shortest bond (to Al)"}}}, "ground_state": {"method": "r²SCAN", "program": "dft", "energy_above_hull_meV_per_atom": 3, "magnetic_order": "none"}, "notes_on_the_results": {"notes": ["By Löwdin's projections, Ru's d orbitals hold 7.71 electrons, and dxy + dx²−y² − (dxz + dyz)/2 − dz² is +0.01, with z along the axis of Vzz. These counts move charge from anions to cations, so they compare only between sites with like neighbours, and to about 0.03 electron. A positive imbalance makes Vzz more positive, but uneven p orbitals, which aren't counted, often outweigh it."]}, "run_times": {"this_property": ["r²SCAN single point with electric field gradients, 2 runs (26 atoms): 9 s (128 k-points) and 14 s (256 k-points) on 16 vCPUs (AMD EPYC).", "r²SCAN single point (26 atoms, 240 k-points): 20 s on 16 vCPUs (AMD EPYC).", "Together these used 11 vCPU-minutes."]}}